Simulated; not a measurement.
{"formula": "HfCuZn2", "space_group": "Cmcm", "property": "orbital make-up of the electronic states", "method": {"name": "r²SCAN, with Löwdin's projections of the states", "program": "our DFT code", "known_error": "In our tests on 61 crystals, our DFT code and VASP agreed within 0.05 eV on a centre and 1 point on a share nine times in ten, but another choice of orbitals often changes a share by 10 to 60% of itself, and typically moves a centre by 0.1 eV, or by 0.3 for an early metal's d and 0.7 for a metal's p."}, "notes": ["Our DFT code projects the states on free atoms' orbitals, made orthogonal by Löwdin's method, and our own script averages over energy, so counts and shares are approximate.", "A shell's centre is the mean energy of the middle 80% of its filled states, over all its element's atoms, and its marks are the means around their 10% and 90% points. Its count includes its share of the bonds, so a formally empty shell has one too.", "In our tests against measurement (in arXiv:1505.05245 and arXiv:2007.11150), r²SCAN put the d states of Zn and Cd 1.6 to 3.2 eV too high.", "Energies are from the Fermi level, and states are counted down to −12 eV, or −17 for Hf 5d and Zn 3d. A shell may have gaps between its marks, so its centre is a mean and needn't be a level. Weight in a distant band can pull a mark far out, and the centre too.", "Densities of states are of both spins, and are converged to about 5%, except beside narrow peaks and in dips. Those at the Fermi level are averaged over about 0.1 eV, so beside a steep edge they take in its tail.", "The rest of the states lies in shells that aren't named, such as most elements' outer s, or in no orbital, as between the atoms. Most metals' empty p shells aren't projected on, so their neighbours' counts and shares take in part of that weight.", "These states are calculated without spin–orbit coupling, which would split Hf 5d."], "values": {"filled_shells": {"Hf 5d": {"electrons_per_atom": 3.5, "centre_eV": -2.18, "lower_mark_eV": -5.8, "upper_mark_eV": -0.3}, "Cu 3d": {"electrons_per_atom": 9.7, "centre_eV": -3.4, "lower_mark_eV": -4.2, "upper_mark_eV": -2.6}, "Zn 3d": {"electrons_per_atom": 9.9, "centre_eV": -7.44, "lower_mark_eV": -7.9, "upper_mark_eV": -6.9}}, "states_at_the_fermi_level_per_eV_per_atom": 0.56, "mean_states_per_eV_per_atom_in_ranges_from_the_fermi_level": {"−1.5 to 0 eV": 0.54, "−0.3 to 0 eV": 0.53, "0 to 0.3 eV": 0.53, "0 to 1.5 eV": 0.36}, "shares_at_the_fermi_level_percent": {"Hf 5d": 64, "Cu 3d": 7, "Zn 3d": 2, "the rest": 28}, "states_at_the_fermi_level_per_eV_per_atom_of_its_element": {"Hf 5d": 1.42, "Cu 3d": 0.15, "Zn 3d": 0.018}}, "structure": {"cell": {"a": 3.071, "b": 18.999, "c": 4.197}, "sites": [["Hf", "4c", 0, 0.102, 0.25], ["Cu", "4c", 0, 0.3403, 0.25], ["Zn", "4c", 0, 0.4677, 0.25], ["Zn", "4c", 0, 0.7344, 0.25]], "relaxed_in": "r²SCAN", "starting_structure": "a calculated one from the Alexandria database"}, "ground_state": {"method": "r²SCAN", "program": "our DFT code", "energy_above_hull_meV_per_atom": 51, "magnetic_order": "none"}, "notes_on_the_results": {"notes": ["Within 1.5 eV of the Fermi level the density of states, per eV and atom and averaged over about 0.1 eV, is highest (0.62) at −1.10 eV. Within 1.5 eV of the Fermi level it is lowest (0.20) at +1.45 eV."]}, "run_times": {"this_property": ["Our DFT code, r²SCAN single point with density of states (8 atoms, 1,296 k-points, 7,744-point k-mesh for the density of states): 2.2 min on 16 vCPUs (Intel Xeon)."]}}